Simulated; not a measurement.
{"formula": "ErBiW2O9", "space_group": "Pnma", "property": "relaxed structure and ground state", "method": {"name": "BLYP", "program": "our DFT code", "in_general": "The crystal is relaxed with density functional theory in our DFT code, a plane-wave PAW code, using BLYP, a GGA functional, with spin. DFT starts from a learned potential's guess (PET-MAD or PET-OMat) where that lies near the starting structure, and from the starting structure too where the guess goes far. A few collinear magnetic orders are tried wherever a moment survives, and the relaxation keeps the starting symmetry unless such an order lowers it. All this is at 0 K, for perfectly ordered crystals, without zero-point energy, spin–orbit coupling, a Hubbard U or long-range dispersion forces.", "caveats": ["Holding 4f in the core can leave false steps in formation energy against La and Lu, which keep it in the valence. We haven't measured them in BLYP. A frozen 4f shell overstates the lanthanides' contraction. In our r²SCAN tests against measured cells, insulators' volumes were typically 2% too large with Pr or Nd and 1 to 2% too small with Dy to Tm, against 0.5% too large with Y, La or Lu.", "Spin–orbit coupling, which is left out, may narrow this gap. In our tests on 266 insulators with bismuth, pooled over methods from PBE and r²SCAN to hybrids and G₀W₀, it took 0.45 eV off the gap in the median, and up to 1.7.", "Our PAW files hold the 4f electrons of Er in the core, as those of a trivalent ion, so its 4f moments and levels are left out unless a method treats that shell by name."]}, "notes": ["Er is calculated as trivalent, with its 4f electrons held in the core, so their moment and levels are left out. Its PAW file is pslibrary's, regenerated by Quantum ESPRESSO 7.5's atomic code with an added f projector that was set by agreement with VASP.", "Holding 4f in the core can leave false steps in formation energy against La and Lu, which keep it in the valence. We haven't measured them in BLYP. A frozen 4f shell overstates the lanthanides' contraction. In our r²SCAN tests against measured cells, insulators' volumes were typically 2% too large with Pr or Nd and 1 to 2% too small with Dy to Tm, against 0.5% too large with Y, La or Lu."], "values": {"volume_Å3_per_atom": 14.51, "density_g_per_cm3": 7.82, "formation_energy_eV_per_atom": -2.465, "band_gap_eV": 2.89, "least_direct_gap_eV": 3.05, "magnetic_order_without_4f_moments": "none"}, "structure": {"cell": {"a": 32.73, "b": 5.764, "c": 4}, "sites": [["Er", "4c", 0.1685, 0.25, 0.2344], ["Bi", "4c", 0.0258, 0.25, 0.7836], ["W", "4c", 0.293, 0.25, 0.2925], ["W", "4c", 0.4182, 0.25, 0.7853], ["O", "4c", 0.2387, 0.25, 0.2268], ["O", "4c", 0.2965, 0.25, 0.7416], ["O", "4c", 0.424, 0.25, 0.2369], ["O", "8d", 0.0307, 0.5225, 0.2342], ["O", "8d", 0.1155, 0.504, 0.2337], ["O", "8d", 0.1801, 0.0269, 0.7285]], "relaxed_in": "BLYP", "starting_structure": "a calculated one from the Materials Project", "before_relaxation": {"space_group": "Pnma", "cell": {"a": 32.713, "b": 5.749, "c": 3.916}, "sites": [["Er", "4c", 0.1672, 0.25, 0.2399], ["Bi", "4c", 0.0267, 0.25, 0.7732], ["W", "4c", 0.2934, 0.25, 0.2684], ["W", "4c", 0.42, 0.25, 0.7629], ["O", "4c", 0.2382, 0.25, 0.2359], ["O", "4c", 0.2977, 0.25, 0.7479], ["O", "4c", 0.4267, 0.25, 0.2486], ["O", "8d", 0.0294, 0.5198, 0.2442], ["O", "8d", 0.1143, 0.5002, 0.2429], ["O", "8d", 0.1787, 0.0309, 0.7379]]}}, "notes_on_the_results": {"notes": ["Relaxed ErBiW₂O₉: space group Pnma, 52 atoms in the primitive cell, 14.51 Å³ per atom, 7.82 g/cm³", "Neighbours: Er has 7 O at 2.27 to 2.43 Å [2 more O at 3.10 Å]. Bi has 6 O (2 at 2.27, 2 at 2.40 and 2 at 2.71 Å). W1 has 5 O (4 at 1.79 to 1.84 and 1 at 2.21 Å) [WO₅ trigonal bipyramid]. W2 has 6 O (3 at 1.81 to 1.82 and 3 at 2.13 to 2.20 Å) [WO₆ octahedron, uneven bonds, angles 76 to 103°]. O1 and O5 have 1 W at 1.79 to 1.81 Å and 1 Er at 2.27 to 2.30 Å. O2 and O3 have 2 W (1 at 1.80 to 1.82 and 1 at 2.20 to 2.21 Å) (169 to 173° apart). O4 has 1 W at 2.13 Å and 3 Bi (1 at 2.27, 1 at 2.40 and 1 at 2.71 Å). O6 has 1 W at 1.84 Å and 2 Er at 2.39 and 2.43 Å. The shortest Bi–W distance is 3.53 Å, Er–W 3.61 Å, Bi–Bi 3.76 Å, Er–Er 4.00 Å and W–W 4.00 Å.", "Formation energy: −2.465 eV per atom, from hcp Er (space group P6_3/mmc), rhombohedral Bi (space group R-3m), bcc W (space group Im-3m) and O₂ molecules.", "Magnetism: no moments survive from a start with parallel spins. Er's 4f moment is left out, since its 4f electrons are held in the core.", "Band gap (BLYP): 2.89 eV, indirect, from a point near k = (0.14, 0.4, 0.5) to Γ. The least direct gap is 3.05 eV, at a point near k = (0, 0, 0.44). Spin–orbit coupling, which is left out, may narrow this gap. In our tests on 266 insulators with bismuth, pooled over methods from PBE and r²SCAN to hybrids and G₀W₀, it took 0.45 eV off the gap in the median, and up to 1.7. Here k is in the reciprocal axes of the conventional cell."]}, "run_times": {"this_calculation": ["The learned potential PET-OMat, first guess at the structure, which DFT may not use (52 atoms): 13 s on 4 vCPUs (AMD EPYC).", "Our DFT code, BLYP single point, 2 runs (52 atoms): 26 s (56 k-points) and 40 s (20 k-points, spin-polarised) on 16 vCPUs (AMD EPYC).", "Our DFT code, BLYP relaxation (52 atoms, 20 k-points, 23 steps): 8.9 min on 16 vCPUs (AMD EPYC).", "Our DFT code, BLYP single point with band energies, 3 runs (52 atoms, 20 k-points): from 44 s (bands at 49 k-points) to 65 s (bands at 24 k-points) on 16 vCPUs, summing to 2.9 min.", "Together these used 3.5 vCPU-hours."]}}